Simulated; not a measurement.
{"formula": "BaSrO2", "space_group": "P4/mmm", "property": "band gap", "method": {"name": "HSE06, without phonons or spin–orbit coupling, but for the values that name the coupling", "program": "dft", "known_error": "In our tests on 150 semiconductors to which it gave 1 to 4 eV, HSE06 missed the measured gap by 0.3 eV on average, and was up to about 1 eV too narrow in ionic ones."}, "notes": ["The change that spin–orbit coupling makes to the gap is from HSE06 made self-consistent with it.", "In our tests on 16 gaps under 4 eV, HSE06 with the coupling was 0.2 eV narrower than measured on average, and it can be 1 eV narrower in an ionic crystal."], "caution": "The crystal's structure or ground state is in some doubt; see the notes after the results.", "values": {"band_gap_eV": 3.59, "gap_type": "indirect, but nearly direct", "valence_top_at": "M", "conduction_bottom_at": "Γ", "least_direct_gap_eV": 3.61, "least_direct_gap_at": "M", "band_gap_with_spin_orbit_eV": 3.47, "least_direct_gap_with_spin_orbit_eV": 3.49}, "structure": {"cell": {"a": 3.8, "c": 5.368}, "sites": [["Ba", "1a", 0, 0, 0], ["Sr", "1d", 0.5, 0.5, 0.5], ["O", "1b", 0, 0, 0.5], ["O", "1c", 0.5, 0.5, 0]], "relaxed_in": "r²SCAN", "starting_structure": "a calculated one from the Materials Project"}, "ground_state": {"method": "r²SCAN", "program": "dft", "energy_above_hull_meV_per_atom": 52, "band_gap_eV": 2.62, "magnetic_order": "none"}, "notes_on_the_results": {"notes": ["The remaining notes are on the crystal's structure and ground state.", "Another structure of this formula, one from the Materials Project in space group R-3m, lies 29 meV per atom below the crystal."]}, "run_times": {"this_property": ["HSE06 single point with band energies (4 atoms, 108 k-points, bands at 3 k-points): 8 s on 16 vCPUs (AMD EPYC).", "r²SCAN+SOC single point with band energies (4 atoms, 72 k-points, with a search for the band edges over many further k-points): 12 s on 4 vCPUs (AMD EPYC).", "HSE06+SOC single point (4 atoms, 108 k-points): 15 s on 16 vCPUs (AMD EPYC).", "Together these used 6.9 vCPU-minutes."]}}